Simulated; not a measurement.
{"formula": "BaEuCu2Sb2", "space_group": "P-3m1", "property": "relaxed structure and formation energy", "method": {"name": "r²SCAN+rVV10", "program": "dft"}, "notes": ["A learned potential took the relaxation's first steps, and DFT finished it. No distortion of lower symmetry was looked for, except any that an order of spins or orbitals brings, so the crystal may be unstable against one.", "The values with spin–orbit coupling rest on a further run, with no atom moved and the spins started along c. All the others leave it out.", "The hull is built from a list of measured and predicted phases of these elements, in the same method. Most of those were relaxed by a learned potential and then loosely by DFT, which in a few left the potential's cell as it was.", "In our tests the cohesive energies of 22 transition metals missed by 0.4 eV per atom on average, and a compound carries its elements' errors in proportion.", "The states at the Fermi level are averaged over about 0.1 eV.", "Our list of phases has no other structure of this formula, so none was compared.", "r²SCAN can make the volume of a compound of divalent Eu 5% too small."], "caution": "Some of these results are doubtful; see the notes after them.", "structure": {"cell": {"a": 4.511, "c": 8.964}, "sites": [["Ba", "1a", 0, 0, 0], ["Eu", "1b", 0, 0, 0.5], ["Cu", "2d", "1/3", "2/3", 0.2788], ["Sb", "2d", "1/3", "2/3", 0.7322]], "relaxed_in": "r²SCAN+rVV10", "before_relaxation": {"source": "a calculated one from the Open Quantum Materials Database", "space_group": "P-3m1", "cell": {"a": 4.569, "c": 8.839}, "sites": [["Ba", "1a", 0, 0, 0], ["Eu", "1b", 0, 0, 0.5], ["Cu", "2d", "1/3", "2/3", 0.2847], ["Sb", "2d", "1/3", "2/3", 0.7298]]}}, "values": {"formation_energy_eV_per_atom": -0.84, "energy_above_hull_meV_per_atom": 0, "cohesive_energy_eV_per_atom": 3.92, "band_gap_eV": 0.0, "states_at_fermi_level_per_eV_per_atom": 0.18, "unenhanced_sommerfeld_coefficient_mJ_per_K2_per_mol_of_atoms": 0.42, "density_g_per_cm3": 6.94, "volume_Å3_per_atom": 26.33, "magnetic_order": "ferromagnetic", "kind_of_order_is_decided_in_this_method": false, "net_moment_μB_per_formula_unit": 7.01, "formation_energy_with_spin_orbit_eV_per_atom": -0.841, "band_gap_with_spin_orbit_eV": 0.0, "states_at_fermi_level_with_spin_orbit_per_eV_per_atom": 0.32, "dimensions_of_bonding": 3, "is_polar": false, "nearest_neighbours_Å": {"Cu–Sb": 2.61, "Eu–Cu": 3.27, "Ba–Sb": 3.54}, "neighbours": {"Ba": "6 Sb at 3.54 Å and 6 Cu at 3.61 Å", "Eu": "6 Cu at 3.27 Å and 6 Sb at 3.33 Å", "Cu": "3 Sb at 2.61 Å, 3 Eu at 3.27 Å and 3 Ba at 3.61 Å", "Sb": "3 Cu at 2.61 Å, 3 Eu at 3.33 Å and 3 Ba at 3.54 Å"}, "lowest_mixture_of_other_formulas": [{"formula": "BaCuSb", "space_group": "P6_3/mmc", "share_of_atoms": 0.5, "formation_energy_eV_per_atom": -0.837, "structure_is_from": "the Materials Project"}, {"formula": "EuCuSb", "space_group": "P6_3/mmc", "share_of_atoms": 0.5, "formation_energy_eV_per_atom": -0.842, "structure_is_from": "the Materials Project"}], "energy_above_that_mixture_meV_per_atom": 0}, "notes_on_the_results": {"notes": ["The formation energy is relative to bcc Ba, distorted bcc Eu (antiferromagnetic in r²SCAN+rVV10), fcc Cu and rhombohedral Sb.", "The magnetic order is undecided, since the lowest states are too close to rank with confidence.", "It has no gap, as the valence and conduction bands overlap, by at least 0.62 eV. r²SCAN puts europium's filled 4f states too high, which often closes a gap, and then makes its magnetic order unreliable. In that functional the crystal's electrons nearly fill whole bands, so the real one may well be a semiconductor.", "With spin–orbit coupling it has no gap, as the valence and conduction bands, of both spins together, overlap by at least 0.48 eV. Without it there is none, as they overlap by at least 0.62 eV. The two overlaps come from different k-points, so a change in them needn't all be the coupling's.", "r²SCAN+rVV10 can choose the wrong magnetic order in a metal."], "on_the_method": {"known_error": "On compounds with a large volume per atom in our tests, it missed measured formation enthalpies by 0.06 eV per atom and volumes by 1.7% on average. Its competing phases and elements may have used any of our builds. Put on one zero, their energies agreed within 0.13 meV per atom in nine of ten, but about one magnetic run in fifty ended in another state."}}, "run_times": {"relaxation_and_ground_state": ["The learned potential PET-OMat, first guess at the structure, which DFT may not use (6 atoms): 15 s on 4 vCPUs (AMD EPYC).", "r²SCAN+rVV10 single point, 3 runs (6 atoms, spin-polarised): from 11 s (75 k-points) to 18 s (256 k-points, light settings) on 4 vCPUs (Intel Xeon), summing to 44 s.", "r²SCAN+rVV10 single point, 6 runs (spin-polarised): from 10 s to 49 s (both of those: 12 atoms, 128 k-points, light settings) on 16 vCPUs (Intel Xeon), summing to 2.5 min.", "r²SCAN+rVV10 relaxation (6 atoms, 256 k-points, spin-polarised, 5 steps): 12 s on 16 vCPUs (Intel Xeon).", "r²SCAN+rVV10 single point with band energies, 5 runs (6 atoms, 726 k-points, spin-polarised): from 13 s (bands at 12 k-points) to 59 s (bands at 586 k-points) on 16 vCPUs, summing to 2.2 min.", "r²SCAN+rVV10 single point with density of states (6 atoms, 196 k-points, 1,568-point k-mesh for the density of states, spin-polarised): 10 s on 16 vCPUs (Intel Xeon).", "r²SCAN+rVV10+SOC single point with density of states (6 atoms, 196 k-points, 1,568-point k-mesh for the density of states): 32 s on 16 vCPUs (Intel Xeon).", "r²SCAN+rVV10+SOC single point with band energies (6 atoms, 196 k-points, bands at 13 k-points): 15 s on 16 vCPUs (Intel Xeon).", "Together these used 97 vCPU-minutes."]}}